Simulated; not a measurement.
{"formula": "Y3BiRu4O14", "space_group": "R-3m", "property": "dielectric response", "method": {"name": "PBEsol+U (U = 3.5 eV on Ru) perturbation theory, at 0 K, in its magnetic order and averaged over that order's domains", "program": "dft", "known_error": "In our tests of PBEsol on magnetic insulators, nearly all with a U, the electronic permittivity was typically 17% above the measured one (17 crystals, whose mean errors ran from 5 to 40%), and the static one typically 15% off, mostly too high, and at worst by about 43% (19, many measured at room temperature), but no tested crystal had a moment on a 4d or 5d metal."}, "notes": ["The indices and the reflectance, at normal incidence, hold well below the gap and above the vibrations, and the polarisability is by Clausius and Mossotti's relation. A single permittivity is a mean over directions, and the single index and the reflectance follow from the mean electronic permittivity. The principal indices are listed lowest first, and the birefringence is their spread.", "Tensors have x along a and y in the plane of a and b, and a Born tensor is that of the atom at its site's listed position, with a row for each direction of the field. An element's sites are numbered in the structure's order.", "The listed frequencies are harmonic, at Γ and transverse, with each degenerate set given once. Stability away from Γ wasn't calculated.", "The remaining notes are on the crystal's structure and ground state.", "The magnetic orders were compared without spin–orbit coupling, which is strong on Ru, and can change which is lowest.", "r²SCAN can choose the wrong magnetic order, or give one to a crystal that really has none."], "caution": "Some of these results are doubtful; see the notes after them.", "structure": {"cell": {"a": 7.222, "c": 17.611}, "sites": [["Y", "9d", 0.5, 0, 0.5], ["Bi", "3a", 0, 0, 0], ["Ru", "3b", 0, 0, 0.5], ["Ru", "9e", 0.5, 0, 0], ["O", "6c", 0, 0, 0.129], ["O", "18h", 0.1377, 0.8623, 0.6956], ["O", "18h", 0.1402, 0.8598, 0.4453]], "relaxed_in": "r²SCAN", "starting_structure": "a calculated one from the Materials Project"}, "values": {"static_permittivity": 26.1, "electronic_permittivity": 8.63, "ionic_permittivity": 17.5, "refractive_index": 2.94, "principal_refractive_indices": [2.76, 3.021, 3.021], "birefringence": 0.261, "reflectance_below_the_gap": 0.242, "electronic_polarisability_Å3_per_formula_unit": 44.9, "static_permittivity_tensor": [[27.9, 0, 0], [0, 27.9, 0], [0, 0, 22.6]], "electronic_permittivity_tensor": [[9.13, 0, 0], [0, 9.13, 0], [0, 0, 7.62]], "born_charges_e": [{"site": "Y", "mean": 3.97, "tensor": [[3.89, 0, 0], [0, 4.01, -0.11], [0, -0.41, 4.01]]}, {"site": "Bi", "mean": 4.9, "tensor": [[4.89, 0, 0], [0, 4.89, 0], [0, 0, 4.91]]}, {"site": "Ru1", "mean": 4.73, "tensor": [[5.38, 0, 0], [0, 5.38, 0], [0, 0, 3.44]]}, {"site": "Ru2", "mean": 4.98, "tensor": [[6.42, 0, 0], [0, 3.35, 0.65], [0, 0.52, 5.17]]}, {"site": "O1", "mean": -2.77, "tensor": [[-2.53, 0, 0], [0, -2.53, 0], [0, 0, -3.25]]}, {"site": "O2", "mean": -2.69, "tensor": [[-2.86, -0.67, 0.16], [-0.67, -3.63, -0.09], [-0.01, 0.01, -1.59]]}, {"site": "O3", "mean": -2.46, "tensor": [[-2.26, 0.38, 0.91], [0.38, -1.82, -0.53], [0.91, -0.53, -3.31]]}], "infrared_active_frequencies_cm-1": [60, 107, 113, 116, 144, 172, 186, 235, 244, 252, 267, 301, 313, 314, 331, 341, 423, 449, 464, 477, 494, 565, 570, 625], "permittivity_that_each_adds": [1.34, 0.61, 1.02, 5.46, 1.13, 0.23, 0.0, 0.0, 0.45, 0.22, 0.12, 0.15, 0.64, 0.99, 0.21, 0.17, 1.88, 0.01, 0.17, 0.43, 0.09, 0.7, 1.46, 0.0], "other_optical_frequencies_cm-1": [71, 196, 232, 254, 317, 328, 328, 363, 404, 410, 490, 520, 555, 561, 570, 616, 705, 706], "highest_polar_longitudinal_frequency_cm-1": 679}, "ground_state": {"method": "r²SCAN", "program": "dft", "energy_above_hull_meV_per_atom": 4, "magnetic_order": "antiferromagnetic"}, "notes_on_the_results": {"notes": ["In r²SCAN the gap is under 0.3 eV, so the crystal was relaxed again in PBEsol+U, with a U of 3.5 eV on Ru. These results are for that crystal, and the structure that is given is the one from which it began. The new cell is 1.1% smaller, and its gap on the k-mesh is 0.97 eV.", "The k-mesh may be coarse for the vibrations. It wasn't refined further, since a small error in their forces would change the static permittivity by under 4%.", "The least direct gap is only 1.10 eV in PBEsol+U, whose gaps are usually too narrow, and spin–orbit coupling is left out, so the electronic permittivity and the figures that follow from it may be far off.", "Of the 17.5 that the ions add to the mean permittivity, 5.46 comes from the vibration at 116 cm⁻¹ (kinetic energy 54% Y, 32% Ru and 11% O), 1.88 from that at 423 cm⁻¹ (77% O and 13% Y) and 1.46 from that at 570 cm⁻¹ (88% O and 11% Ru). The lowest vibration that adds 0.1 or more is at 60 cm⁻¹ (61% Bi and 32% Y), and adds 1.34. The polar vibrations' mean frequency, weighted by what each adds and taken over inverse squares, is 130 cm⁻¹.", "The lowest optical vibration's kinetic energy is 61% Bi and 32% Y, and the highest one's 100% O.", "The structure's symmetry forbids piezoelectricity.", "The remaining notes are on the crystal's structure and ground state.", "In its magnetic order, a distortion shifts atoms by up to 0.06 Å, which is averaged out in the structure that is given.", "The ground state's band edges weren't searched for again with spin–orbit coupling, so its gap with that may be too wide.", "Without a U, the gap in r²SCAN of a compound with moments on an open d shell can be several times too narrow."]}, "run_times": {"this_property": ["PBEsol+U single point, 3 runs (44 atoms, spin-polarised): from 18 s (24 k-points) to 50 s (72 k-points) on 16 vCPUs (AMD EPYC), summing to 1.7 min.", "PBEsol+U search for the lowest filling of the orbitals (44 atoms, 4 k-points, spin-polarised, light settings): 7.8 min on 4 vCPUs (Intel Xeon).", "PBEsol+U relaxation (44 atoms, 24 k-points, spin-polarised, 6 steps): 47 s on 16 vCPUs (AMD EPYC).", "PBEsol+U single point with band energies, 2 runs (44 atoms, 72 k-points, spin-polarised): 60 s (bands at 24 k-points) and 2.4 min (bands at 95 k-points) on 16 vCPUs (AMD EPYC).", "PBEsol+U DFPT Γ-point phonons, permittivity and Born charges with their ground state (44 atoms, 48 k-points, further k-points of its own for the field's response, spin-polarised): 33 min on 16 vCPUs (AMD EPYC).", "Together these used 11 vCPU-hours."]}}